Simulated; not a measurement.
{"stack_from_the_bottom_up": "Ir(111) | C54 TiSi2(001)", "subject": "The electrical resistance and the adhesion of a clean, sharp join of two conductors, as at the floor of a via in a chip's wiring.", "series": ["Sharp joins with Ir(111) (what changes is the other conductor, and with it the match of the lattices)", "Sharp joins with C54 TiSi2(001) (what changes is the other conductor, and with it the match of the lattices)"], "method": {"structure": "Plane-wave PAW r²SCAN in our DFT code, at 0 K, with a smooth cutoff centred on 570 eV and no spin–orbit coupling. The slab has 30 atoms and 19 Å², with vacuum beyond it and a dipole correction. Its crystals share one plane lattice, at which each bulk was relaxed along the normal. Each lead's outer planes keep that bulk's spacing, and the upper ones move as one block. The rest was relaxed with 36 k-points in the plane and 0.2 eV of Gaussian smearing, without spin.", "search": "The learned potentials PET-MAD-XS and PET-MAD proposed forms, in 360 relaxations and short anneals. Those varied each crystal's translation and twin, and the number of each lead's atoms at its face (by whole formula units), which come from or go to its bulk. 2 of 2 independent searches ended within 0.01 J/m² of PET-MAD's lowest. r²SCAN relaxed 3 forms, and the lowest that kept both leads' crystals whole is given. The faces, their terminations and orientation, and the repeat were chosen, and not searched. The interfaces were kept sharp, so mixing and reaction weren't tried.", "resistance": "Landauer transmission at zero bias between two semi-infinite perfect crystals, from plane-wave PAW DFT in our DFT code, in r²SCAN, PBEsol, LAK (the meta-GGA of Lebeda, Aschebrock and Kümmel) and PBEsol+SOC (with spin–orbit coupling), all on one structure. The junction's potential comes from a slab of 63 atoms, with about 15 Å or more of each crystal, k-points that span 38 Å or more, a Gaussian smearing of 0.1 eV and no search for lower electronic states. Each crystal's potential comes from a bulk run of its own. The plane waves fade out smoothly around 570 eV in r²SCAN, 330 eV in PBEsol, 570 eV in LAK and 330 eV in PBEsol+SOC. The conductance per area, G, is averaged over the electrons' energies at 300 K, with the atoms at rest, and is summed over 244 inequivalent k-points in r²SCAN, on a fixed mesh of 22×22. With G₁ and G₂ the perfect crystals' ballistic conductances, the specific resistance is 1/G − (1/G₁ + 1/G₂)/2, a formula that takes the arriving electrons' directions to be randomised. 1 fΩ m² is 10⁻¹⁵ Ω m².", "adhesion": "The work of adhesion parts two materials. A bare lead is left with a perfect, pure face, for which any atoms come from or go to its bulk. Each half keeps the stack's plane lattice, and was shaken and relaxed by r²SCAN, with no search for reconstructions. The energies are single points with 84 k-points and 0.15 eV of smearing, extrapolated to none, each with a search for lower electronic states, which tries other magnetic orders in r²SCAN only. PBEsol and RPBE use r²SCAN's structures, scaled evenly to their own mean volume of the two leads."}, "checks_and_errors": {"resistance": "This method missed its lab check. On sharp joins of 27 pairs of elemental metals, the main method differed from the resistances measured in cold, mostly sputtered multilayers by a factor of 1.8 on average, with 16 too high, and several off by over threefold. A magnet counted by a quarter of the sum of its two spins' resistances. Without the 4 pairs that mix most in those samples the mean factor was 1.6. Where two pairs' measurements differ by over 75%, it ordered them rightly 83% of the time. Through a layer of h-BN it was many orders of magnitude under the one measurement, whose transferred sheet may not have been in clean contact. We found no usable measurement for a conducting liner, a residue or a compound's join. As a second code, SIESTA with TBtrans repeated 88 of our smaller junctions in PBEsol, on the same structures and by the same formula. Of those, 53 had a liner or residue, and 81 were drawn at random. It gave no result on 2 more. It hadn't finished 2 more. Our DFT code's whole resistance differed from SIESTA's by a median 1.9%, and by at most 17%.", "adhesion": "Works of adhesion missed our lab check, on 12 similar pairs, nearly all with Cu. Clean cells at 0 K differed from the measurements, most of which were made hot, by 99% of their size on average (10 too high).", "our_tests_of_these_stacks": "In 12 stacks, longer leads with refined k-points moved the resistance by under 4%, but by 9% through graphene. In eight, denser k-points moved the work by under 1%. Relaxing 4 Å more of each lead moved the work by up to 3%, and the resistance by up to 4% in six joins and by 5, 9 and 21% through three crystalline films. In 12 joins drawn at random, a search of twice the effort from another seed found a form over 0.01 J/m² lower once, by 0.02 J/m². Another orientation can change both values far more. ", "limits": "A real join is often rough, mixed or contaminated. A small repeat has no widely spaced misfit dislocations, and fixes the crystals' orientation and strain."}, "layers_in_r²SCAN": {"lower Ir": {"crystal": "fcc", "surface_cells": 3, "principal_strains_in_the_plane_percent": [0.7, 0.4], "strain_along_the_normal_percent": -0.3}, "upper TiSi2": {"crystal": "C54", "axes_of_its_indices_A": [4.8, 8.2, 8.5], "surface_cells": 1, "principal_strains_in_the_plane_percent": [-0.4, -0.7], "strain_along_the_normal_percent": 0.2, "least_angle_between_its_closest_rows_and_those_of_the_crystal_below_deg": 0}, "atoms_added_to_the_lower_and_the_upper_lead's_perfect_face": [0, 0]}, "resistance": {"by_method": {"r²SCAN": {"specific_resistance_fOhm_m2": 1.47, "conductance_per_fOhm_m2": 0.3794, "perfect_crystal's_ballistic_conductance_per_fOhm_m2": {"lower Ir": 1.9, "upper TiSi2": 0.555}, "percent_of_channels_reflected": {"lower Ir": 80.0, "upper TiSi2": 31.7}, "percent_that_must_reflect_for_want_of_a_channel_at_the_same_wavevector_of_this_cell": {"lower Ir": 71.0, "upper TiSi2": 0.0}, "change_in_the_resistance_on_every_other_k_point_percent": -3.7}, "PBEsol": {"specific_resistance_fOhm_m2": 1.44, "conductance_per_fOhm_m2": 0.3837, "perfect_crystal's_ballistic_conductance_per_fOhm_m2": {"lower Ir": 1.91, "upper TiSi2": 0.556}, "percent_of_channels_reflected": {"lower Ir": 79.9, "upper TiSi2": 30.9}, "percent_that_must_reflect_for_want_of_a_channel_at_the_same_wavevector_of_this_cell": {"lower Ir": 71.0, "upper TiSi2": 0.0}, "change_in_the_resistance_on_every_other_k_point_percent": -5.1}, "LAK": {"specific_resistance_fOhm_m2": 1.5, "conductance_per_fOhm_m2": 0.3745, "perfect_crystal's_ballistic_conductance_per_fOhm_m2": {"lower Ir": 1.85, "upper TiSi2": 0.558}, "percent_of_channels_reflected": {"lower Ir": 79.7, "upper TiSi2": 32.9}, "percent_that_must_reflect_for_want_of_a_channel_at_the_same_wavevector_of_this_cell": {"lower Ir": 70.0, "upper TiSi2": 1.0}, "change_in_the_resistance_on_every_other_k_point_percent": -3.2}, "PBEsol+SOC": {"specific_resistance_fOhm_m2": 1.49, "conductance_per_fOhm_m2": 0.3756, "perfect_crystal's_ballistic_conductance_per_fOhm_m2": {"lower Ir": 1.81, "upper TiSi2": 0.559}, "percent_of_channels_reflected": {"lower Ir": 79.2, "upper TiSi2": 32.7}, "percent_that_must_reflect_for_want_of_a_channel_at_the_same_wavevector_of_this_cell": {"lower Ir": 69.0, "upper TiSi2": 1.0}, "change_in_the_resistance_on_every_other_k_point_percent": -3.7}}, "range_across_methods_as_percent_of_their_mean": 4.0, "what_it_adds_to_a_via_of_10_by_10_nm_in_r²SCAN_ohm": 14.7, "specific_resistance_if_the_join_scattered_every_electron_at_random_from_r²SCAN's_leads_fOhm_m2": 1.16}, "adhesion": {"lower Ir | upper TiSi2": {"work_of_adhesion_J_m2": {"r²SCAN": 5.16, "PBEsol": 5.32, "RPBE": 4.38}, "work_functions_of_the_parted_faces_in_r²SCAN_eV": {"lower half": 5.55, "upper half": 3.73}}}, "with_copper_for_comparison": {"Cu(111) | Ir(111)": {"specific_resistance_fOhm_m2": {"r²SCAN": 0.486, "PBEsol": 0.488, "LAK": 0.503, "PBEsol+SOC": 0.496}, "work_of_adhesion_J_m2": {"r²SCAN": 3.39, "PBEsol": 3.57, "RPBE": 2.62}}, "Cu(111) | C54 TiSi2(001)": {"specific_resistance_fOhm_m2": {"r²SCAN": 1.87, "PBEsol": 1.87, "LAK": 1.88}, "work_of_adhesion_J_m2": {"r²SCAN": 2.52, "PBEsol": 2.77, "RPBE": 1.93}}}, "bonds_and_charges_in_r²SCAN": {"lower Ir | upper TiSi2": {"spacing_of_the_two_first_layers_A": 2.06, "their_ranges_of_heights_A": [0.32, 0.03], "pairs_of_the_two_materials": {"Ir-Si": {"shortest_A": 2.36, "within_3.02_A": {"per_nm2": 20.6, "mean_A": 2.42}}, "Ir-Ti": {"shortest_A": 2.59, "within_3.43_A": {"per_nm2": 20.6, "mean_A": 2.8}}}, "atoms_at_the_interface": {"lower Ir": {"Ir": {"atoms": 3, "mean_bader_charge_e": -0.58}}, "upper TiSi2": {"Ti": {"atoms": 1, "mean_bader_charge_e": 1.37}, "Si": {"atoms": 2, "mean_bader_charge_e": 0.21}}}}, "the leads' deeper relaxed planes": {"lower Ir": {"Ir": {"atoms": 6, "mean_bader_charge_e": 0.0}}, "upper TiSi2": {"Ti": {"atoms": 2, "mean_bader_charge_e": 1.24}, "Si": {"atoms": 4, "mean_bader_charge_e": -0.62}}}, "net_bader_charge_e_per_nm2": {"lower Ir": -9.1, "upper TiSi2": 9.1}}, "structure": {"about": "The relaxed slab. Its first 6 atoms and its next 6 are perfect crystal, which the lower and the upper lead continue.", "cell_A": [[4.744, 0.0, 0.0], [-2.372, 4.0961, 0.0], [0.0, 0.0, 33.0]], "atoms_A": [["Ir", -0.795, 1.365, 8.713], ["Ir", 1.577, 0.0, 8.713], ["Ir", 1.577, 2.731, 8.713], ["Ir", 3.157, 2.731, 6.5], ["Ir", 0.785, 1.365, 6.5], ["Ir", 3.157, 0.0, 6.5], ["Ti", -0.805, 1.416, 23.904], ["Si", 1.567, 2.746, 23.904], ["Si", 1.567, 0.086, 23.904], ["Ti", -1.991, 3.464, 26.038], ["Si", 0.381, 2.134, 26.038], ["Si", 2.753, 0.698, 26.038], ["Ir", -0.803, 1.409, 15.634], ["Ir", 1.585, 0.049, 15.31], ["Ir", 1.548, 2.771, 15.31], ["Ir", 3.168, 2.706, 13.127], ["Ir", 0.783, 1.34, 13.11], ["Ir", 0.809, 4.09, 13.096], ["Ir", -2.366, 4.085, 10.9], ["Ir", 0.001, 2.727, 10.91], ["Ir", 2.368, 1.362, 10.904], ["Ti", -1.99, 3.458, 17.494], ["Si", 0.473, 2.169, 17.466], ["Si", 2.663, 0.647, 17.464], ["Ti", 1.568, 1.412, 19.626], ["Si", -0.802, 2.733, 19.628], ["Si", 3.938, 0.09, 19.627], ["Ti", 0.381, 3.463, 21.751], ["Si", 2.758, 2.14, 21.755], ["Si", 0.376, 0.689, 21.756]]}, "run_times": ["r²SCAN relaxation of a bulk crystal, in our DFT code (1 atoms): 6 s on 8 vCPUs (AMD EPYC).", "r²SCAN relaxation of a bulk crystal, in our DFT code (6 atoms): 30 s on 16 vCPUs (AMD EPYC).", "r²SCAN relaxation of the bulk crystals on their common plane lattice, in our DFT code (6 atoms): 45 s on 16 vCPUs (AMD EPYC).", "search for the stack's forms with the learned potentials PET-MAD-XS and PET-MAD, 2 runs (30 atoms): 143 to 193 s each on 16 vCPUs (AMD EPYC, Intel Xeon).", "r²SCAN relaxation of the stack, in our DFT code, 3 runs (30 atoms): 136 to 949 s each on 16 vCPUs (Intel Xeon).", "r²SCAN single point, in our DFT code, 3 runs (15 to 30 atoms): 233 to 384 s each on 16 vCPUs (AMD EPYC, Intel Xeon).", "r²SCAN relaxation of one of the parted halves, in our DFT code, 2 runs (15 atoms): 22 to 46 s each on 16 vCPUs (Intel Xeon).", "PBEsol relaxation of a bulk crystal, in our DFT code (1 atoms): 5 s on 8 vCPUs (AMD EPYC).", "PBEsol relaxation of a bulk crystal, in our DFT code (6 atoms): 27 s on 16 vCPUs (AMD EPYC).", "PBEsol single point, in our DFT code, 3 runs (15 to 30 atoms): 83 to 378 s each on 16 vCPUs (Intel Xeon).", "RPBE relaxation of a bulk crystal, in our DFT code (1 atoms): 5 s on 8 vCPUs (AMD EPYC).", "RPBE relaxation of a bulk crystal, in our DFT code (6 atoms): 35 s on 16 vCPUs (AMD EPYC).", "RPBE single point, in our DFT code, 3 runs (15 to 30 atoms): 95 to 614 s each on 16 vCPUs (AMD EPYC, Intel Xeon).", "r²SCAN transmission in our DFT code (63 atoms): 413 s on 16 vCPUs (AMD EPYC).", "PBEsol transmission in our DFT code (63 atoms): 641 s on 16 vCPUs (Intel Xeon).", "LAK transmission in our DFT code (63 atoms): 645 s on 16 vCPUs (Intel Xeon).", "PBEsol+SOC transmission in our DFT code (63 atoms): 83 s on one H100."]}